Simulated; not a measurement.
{"formula": "Rb2NaBO3", "space_group": "C2", "property": "relaxed structure and formation energy", "method": {"name": "r²SCAN", "program": "dft", "known_error": "On oxides and halides in our tests, it missed measured formation enthalpies by 0.07 eV per atom and volumes by 1% on average. Its competing phases and elements may have used any of our builds. Put on one zero, their energies agreed within 0.13 meV per atom in nine of ten, but about one magnetic run in fifty ended in another state."}, "notes": ["The hull is built from a list of measured and predicted phases of these elements, in the same method. Most of those were relaxed by a learned potential and then loosely by DFT, which in a few left the potential's cell as it was.", "A label such as Rb1 counts that element's sites, in the structure's order.", "The formation energy is relative to bcc Rb, bcc Na, α-rhombohedral B and O₂ molecules.", "Our list of phases has no other structure of this formula, so none was compared.", "The gap in r²SCAN is typically 20 to 30% too narrow, by our tests."], "caution": "Some of these results are doubtful; see the notes after them.", "structure": {"cell": {"a": 9.592, "b": 6.684, "c": 7.551, "beta": 101.26}, "sites": [["Rb", "2a", 0, 0, 0], ["Rb", "2b", 0, 0.3173, 0.5], ["Rb", "4c", 0.1733, 0.8001, 0.6517], ["Na", "4c", 0.1366, 0.4787, 0.9296], ["B", "4c", 0.1893, 0.7254, 0.2311], ["O", "4c", 0.0748, 0.5991, 0.2378], ["O", "4c", 0.2044, 0.9115, 0.3136], ["O", "4c", 0.2094, 0.166, 0.868]], "relaxed_in": "r²SCAN", "before_relaxation": {"source": "a calculated one from the Open Quantum Materials Database", "space_group": "C2", "cell": {"a": 9.44, "b": 6.435, "c": 7.6, "beta": 101.92}, "sites": [["Rb", "2a", 0, 0, 0], ["Rb", "2b", 0, 0.2119, 0.5], ["Rb", "4c", 0.1703, 0.7268, 0.6616], ["Na", "4c", 0.1382, 0.4309, 0.9515], ["B", "4c", 0.1653, 0.6684, 0.2402], ["O", "4c", 0.0701, 0.5008, 0.2386], ["O", "4c", 0.1478, 0.8551, 0.3246], ["O", "4c", 0.2219, 0.1435, 0.853]]}}, "values": {"formation_energy_eV_per_atom": -2.072, "energy_above_hull_meV_per_atom": 20, "cohesive_energy_eV_per_atom": 4.54, "band_gap_eV": 3.41, "gap_is_direct": false, "least_direct_gap_eV": 3.49, "density_g_per_cm3": 3.54, "volume_Å3_per_atom": 16.96, "magnetic_order": "none", "dimensions_of_bonding": 3, "is_polar": true, "nearest_neighbours_Å": {"B–O": 1.39, "Na–O": 2.28, "Rb–O": 2.65}, "neighbours": {"Rb1": "6 O (2 at 2.65, 2 at 2.83 and 2 at 3.23 Å) [2 more O at 3.56 Å]", "Rb2": "6 O (2 at 2.92, 2 at 2.98 and 2 at 3.26 Å) [2 more O at 3.78 Å]", "Rb3": "6 O at 2.73 to 3.36 Å and 1 Na at 3.07 Å [2 more O at 3.69 to 3.76 Å]", "Na": "5 O (3 at 2.28 to 2.31 and 2 at 2.64 to 2.65 Å)", "B": "3 O at 1.39 Å", "O1": "1 B at 1.39 Å, 2 Na at 2.31 and 2.64 Å and 5 Rb at 2.92 to 3.36 Å", "O2": "1 B at 1.39 Å, 1 Na at 2.65 Å and 4 Rb at 2.73 to 2.98 Å", "O3": "1 B at 1.39 Å, 2 Na at 2.28 Å and 3 Rb (1 at 2.65, 1 at 2.92 and 1 at 3.26 Å)"}, "shortest_distances_of_other_pairs_Å": {"Na–B": 2.78, "Rb–B": 2.91, "Na–Na": 3.01, "Rb–Rb": 3.54}, "lowest_mixture_of_other_formulas": [{"formula": "Rb3BO3", "space_group": "P2_1/c", "share_of_atoms": 0.5, "formation_energy_eV_per_atom": -2.045, "structure_is_by_analogy": true}, {"formula": "RbNa2BO3", "space_group": "Pmmn", "share_of_atoms": 0.5, "formation_energy_eV_per_atom": -2.14, "structure_is_from": "the Materials Project"}], "energy_above_that_mixture_meV_per_atom": 20}, "notes_on_the_results": {"notes": ["DFT reaches this structure both by itself and after a learned potential has taken the relaxation's first steps. No distortion of lower symmetry was looked for, except any that an order of spins or orbitals brings, so the crystal may be unstable against one.", "The crystal's relaxation moved far from the starting structure.", "Through its 5 O, Na shares edges with 1 Na and 2 B, and corners with 2 Na (Na–O–Na 123°) and 1 B. Through its 3 O, B shares edges with 2 Na, and a corner with 1 Na. That count leaves out Rb.", "No moments survive from a start with parallel spins.", "The band gap is indirect, from the zone-boundary point k = (1, 0, 0) to Γ. The least direct gap lies at Γ. Here k is in the reciprocal axes of the conventional cell."]}, "run_times": {"relaxation_and_ground_state": ["The learned potential PET-MAD, first guess at the structure, which DFT may not use (14 atoms): 12 s on 4 vCPUs (AMD EPYC).", "r²SCAN single point, 2 runs (14 atoms, spin-polarised): 24 s (45 k-points) and 26 s (48 k-points) on 4 vCPUs (Intel Xeon).", "r²SCAN single point (14 atoms, 192 k-points): 11 s on 16 vCPUs (Intel Xeon).", "r²SCAN relaxation (14 atoms, 45 k-points, 4 steps): 6 s on 16 vCPUs (Intel Xeon).", "r²SCAN relaxation (14 atoms, 30 k-points, 7 steps): 23 s on 4 vCPUs (Intel Xeon).", "r²SCAN single point with band energies (14 atoms, 45 k-points, bands at 106 k-points): 13 s on 16 vCPUs (Intel Xeon).", "r²SCAN single point with band energies (14 atoms, 45 k-points, bands at 27 k-points): 20 s on 4 vCPUs (Intel Xeon).", "Together these used 15 vCPU-minutes."]}}